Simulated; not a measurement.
{"material": "amorphous Si₅₆B₃₃Ti₁₁ oxide", "family": "silicate glasses and oxynitrides", "design": {"base": "Si", "second": "Ti", "second_percent": 11, "third": "B", "third_percent": 33, "fourth": null, "fourth_percent": 0, "nitrogen": 0}, "nominal_atomic_percent": {"B": 11.64, "O": 64.73, "Si": 19.75, "Ti": 3.88}, "method": "One cell of this glass, which learned potentials quenched from the melt and DFT then relaxed. One cell's values scatter about the glass's. Springs kept the hot anions from pairing. So fast a quench leaves more disorder than a real glass has, and the composition may really crystallise or unmix. VASP then calculated the cells in r²SCAN+rVV10 at one k-point, without spin. A cell counts as relaxed if no force is over 0.15 eV/Å. A learned potential proposes how the ions follow a strain or a field, and directions in which it slides are pinned. That can leave one cell's modulus a fifth too high. The moduli are Voigt's averages, an upper bound. Neighbours are counted within 1.32 times the cation's usual distance to its three nearest anions, and their means are over the cations. The mean bond length averages each kind of bond's median. The formation energy is from the elements' crystals and molecules, whose runs had their own cutoff and k-meshes, with no correction. The electrons' responses are plain r²SCAN's. The spectrum is of independent electrons on a finer mesh, with the empty bands raised by HSE06's shift. Tauc's line is fitted where α is 30,000 to 100,000 per cm, and no gap is given where it ends well below the cells' lowest transitions. The index is at 633 nm, from ε∞ in a finite field, with that spectrum's dispersion.", "check_against_measurements": {"summary": "Against measurements on dense films and bulk glasses of oxides and oxynitrides, this method's mean error, and its root-mean-square error in a change, were: density 1% low and 5% (45 cases); Young's modulus 18% low and 21% (29 cases); index 1% high and 3% (34 cases); dielectric constant κ 3% low and 37% (76 cases); Tauc gap 13% low and 23% (31 cases, and 1 with no value). Over amorphous materials of all sorts, they were 1% high and 2% for 50 bond lengths, and 1% high and 13% for 53 coordination numbers. No formation energy or thermal conductivity was compared.", "properties": {"density": {"bar": "met", "least_change_taken_as_resolved": "12%"}, "Young's modulus": {"bar": "missed, with an error in a change of 21% (23% among films), against a bar of 11% and 64% for predicting no change", "least_change_taken_as_resolved": "26%"}, "refractive index": {"bar": "missed, with an error in a change of 4.1% among films, against a bar of 3.5% and 19% for predicting no change", "least_change_taken_as_resolved": "7%"}, "dielectric constant κ": {"bar": "missed, with an error in a change of 37% (45% among films), against a bar of 15% and 90% for predicting no change", "least_change_taken_as_resolved": "57%"}, "Tauc gap": {"bar": "missed, with an error in a change of 23%, against a bar of 9% and 39% for predicting no change", "least_change_taken_as_resolved": "26%"}, "mean bond length": {"bar": "missed, with an error in a change of 2.7% among films, against a bar of 2% and 22% for predicting no change", "least_change_taken_as_resolved": "4%"}, "mean coordination number": {"bar": "missed, with an error in a change of 13% (15% among films), against a bar of 10% and 69% for predicting no change", "least_change_taken_as_resolved": "17%"}}}, "atoms_in_the_cell": {"B": 12, "O": 66, "Si": 20, "Ti": 4}, "density_g_per_cm3": 2.123, "youngs_modulus_gpa": 41.736, "mean_coordination": 3.667, "mean_bond_length_angstrom": 1.579, "formation_energy_ev_per_atom": -2.834, "static_dielectric_constant": 3.954, "refractive_index": 1.507, "tauc_gap_ev": 5.818, "bulk_modulus_gpa": 22.926, "shear_modulus_gpa": 17.44, "electronic_dielectric_constant": 2.236, "hse06_gap_between_levels_at_gamma_ev": 5.682, "failures": [], "structure_from_the_learned_potential": {"cubic_cell_side_angstrom": 11.438, "positions_angstrom": {"B": [[4.894, 5.095, 7.893], [1.915, 7.662, 6.553], [8.457, 10.517, 6.012], [10.528, 2.382, 5.642], [0.284, 2.078, 0.689], [1.209, 8.331, 4.292], [9.977, 0.336, 4.561], [8.399, 3.513, 5.037], [1.092, 10.579, 9.079], [8.121, 5.746, 4.429], [2.698, 4.773, 2.255], [9.41, 6.433, 6.244]], "O": [[1.911, 3.854, 2.412], [5.859, 5.366, 8.823], [1.473, 2.426, 8.702], [10.437, 3.231, 9.174], [3.512, 1.882, 11.331], [5.167, 4.199, 6.907], [8.137, 4.444, 4.045], [3.644, 11.146, 4.585], [11.327, 2.166, 6.703], [2.177, 0.906, 6.548], [8.013, 6.783, 3.564], [6.235, 1.537, 7.995], [7.506, 11.201, 6.657], [3.001, 10.692, 0.378], [1.101, 6.906, 7.398], [2.43, 10.399, 8.856], [10.543, 1.547, 4.542], [8.228, 5.943, 5.805], [9.854, 6.27, 7.526], [3.575, 5.785, 10.94], [10.534, 2.07, 1.376], [3.307, 0.952, 2.333], [4.527, 10.043, 2.425], [3.53, 5.773, 2.108], [2.83, 8.531, 7.034], [5.693, 6.666, 0.877], [1.82, 7.519, 5.199], [0.347, 9.334, 4.68], [2.142, 7.744, 9.778], [7.309, 5.129, 10.936], [9.049, 11.352, 0.9], [3.539, 8.117, 0.884], [10.996, 9.766, 1.787], [10.388, 7.308, 2.464], [7.022, 7.732, 10.256], [4.57, 1.714, 5.819], [10.757, 8.801, 7.4], [0.575, 3.038, 11.211], [0.645, 7.834, 0.469], [8.791, 1.192, 8.518], [9.539, 11.177, 3.447], [5.541, 3.234, 10.29], [8.327, 6.912, 0.947], [4.726, 8.943, 8.812], [0.461, 9.817, 10.026], [7.834, 3.581, 8.926], [4.238, 10.779, 7.063], [5.98, 1.036, 0.479], [8.411, 9.24, 5.624], [7.083, 10.686, 9.193], [1.387, 8.095, 2.957], [5.429, 9.708, 11.426], [10.196, 7.17, 5.377], [1.138, 1.029, 0.853], [5.421, 3.048, 1.573], [1.169, 4.88, 9.503], [7.937, 1.986, 2.054], [3.672, 5.681, 8.008], [9.744, 11.125, 5.788], [11.024, 7.383, 9.579], [9.655, 3.427, 5.604], [7.394, 2.712, 5.479], [8.72, 2.167, 10.944], [5.772, 0.829, 3.194], [0.405, 0.097, 8.382], [8.493, 9.112, 2.312]], "Si": [[4.331, 0.028, 3.17], [9.516, 10.347, 2.072], [1.008, 1.375, 7.556], [9.067, 1.55, 0.954], [2.721, 0.797, 0.837], [6.345, 1.717, 1.959], [4.089, 6.601, 0.807], [11.036, 7.292, 7.976], [8.783, 7.508, 2.351], [0.717, 8.251, 10.367], [3.63, 0.425, 6.031], [0.149, 8.262, 1.928], [8.997, 2.546, 9.392], [4.111, 9.627, 0.918], [3.539, 9.636, 7.971], [0.552, 3.393, 9.643], [5.048, 2.356, 0.099], [7.067, 6.634, 0.013], [7.406, 0.424, 8.141], [6.645, 4.301, 9.744]], "Ti": [[10.283, 8.954, 5.666], [2.578, 6.015, 9.431], [5.924, 2.596, 6.559], [6.153, 9.277, 9.869]]}}, "structure_relaxed_by_dft": {"cubic_cell_side_angstrom": 11.489, "positions_angstrom": {"B": [[4.902, 5.109, 7.952], [1.934, 7.704, 6.607], [8.497, 10.582, 6.065], [10.567, 2.368, 5.683], [0.291, 2.067, 0.674], [1.187, 8.405, 4.322], [10.026, 0.341, 4.574], [8.416, 3.501, 5.076], [1.1, 10.628, 9.117], [8.189, 5.746, 4.45], [2.749, 4.755, 2.199], [9.477, 6.459, 6.279]], "O": [[2.015, 3.79, 2.334], [5.857, 5.379, 8.897], [1.472, 2.447, 8.737], [10.481, 3.232, 9.226], [3.547, 1.88, 11.374], [5.204, 4.208, 6.971], [8.18, 4.439, 4.075], [3.652, 11.209, 4.598], [11.372, 2.154, 6.74], [2.182, 0.904, 6.583], [8.091, 6.79, 3.59], [6.246, 1.556, 8.037], [7.548, 11.288, 6.694], [3.032, 10.744, 0.361], [1.134, 6.93, 7.466], [2.433, 10.435, 8.874], [10.607, 1.546, 4.567], [8.316, 5.93, 5.833], [9.934, 6.308, 7.563], [3.568, 5.828, 10.939], [10.584, 2.044, 1.353], [3.334, 0.94, 2.326], [4.523, 10.075, 2.427], [3.518, 5.804, 2.056], [2.872, 8.545, 7.09], [5.688, 6.701, 0.83], [1.782, 7.607, 5.252], [0.31, 9.413, 4.69], [2.15, 7.792, 9.824], [7.343, 5.177, 10.989], [9.074, 11.392, 0.911], [3.542, 8.163, 0.854], [11.026, 9.82, 1.806], [10.429, 7.347, 2.445], [7.058, 7.78, 10.284], [4.572, 1.722, 5.847], [10.858, 8.834, 7.44], [0.58, 3.029, 11.245], [0.656, 7.908, 0.479], [8.814, 1.223, 8.552], [9.57, 11.242, 3.462], [5.592, 3.247, 10.364], [8.314, 6.986, 0.969], [4.75, 9.019, 8.877], [0.472, 9.867, 10.07], [7.875, 3.616, 8.992], [4.241, 10.826, 7.081], [6.019, 1.026, 0.471], [8.465, 9.286, 5.73], [7.117, 10.751, 9.231], [1.367, 8.16, 2.986], [5.468, 9.744, 11.485], [10.242, 7.233, 5.415], [1.162, 1.029, 0.843], [5.452, 3.03, 1.585], [1.151, 4.906, 9.541], [7.973, 1.976, 2.052], [3.677, 5.7, 8.046], [9.78, 11.184, 5.803], [11.089, 7.423, 9.636], [9.664, 3.388, 5.655], [7.392, 2.718, 5.512], [8.755, 2.162, 10.99], [5.799, 0.802, 3.19], [0.417, 0.108, 8.43], [8.533, 9.155, 2.361]], "Si": [[4.347, 0.014, 3.177], [9.545, 10.399, 2.096], [1.013, 1.383, 7.593], [9.106, 1.542, 0.948], [2.747, 0.798, 0.828], [6.38, 1.697, 1.96], [4.083, 6.643, 0.758], [11.116, 7.326, 8.033], [8.819, 7.548, 2.371], [0.731, 8.302, 10.422], [3.636, 0.427, 6.052], [0.14, 8.318, 1.937], [9.032, 2.565, 9.443], [4.131, 9.67, 0.907], [3.561, 9.68, 8.007], [0.547, 3.409, 9.685], [5.083, 2.35, 0.1], [7.084, 6.686, 11.489], [7.428, 0.448, 8.182], [6.677, 4.329, 9.807]], "Ti": [[10.34, 9.008, 5.722], [2.554, 6.059, 9.438], [5.926, 2.606, 6.59], [6.191, 9.336, 9.915]]}}, "run_times": ["melt and quench on the learned potential PET-MAD-S 1.6 (with VASP's single points, to correct its pressure), 5 runs (102 atoms): 6,243 to 7,185 s each on 4 vCPUs (AMD EPYC).", "r²SCAN+rVV10 relaxation in VASP, 6 runs (102 atoms): 356 to 779 s each on 16 vCPUs (AMD EPYC, Intel Xeon).", "r²SCAN response to a field in VASP, 4 runs (102 atoms): 955 to 2,642 s each on 16 vCPUs (AMD EPYC, Intel Xeon).", "r²SCAN+rVV10 force constants in VASP, 4 runs (102 atoms): 492 to 704 s each on 16 vCPUs (AMD EPYC, Intel Xeon).", "r²SCAN+rVV10 elastic constants in VASP, 6 runs (102 atoms): 813 to 2,664 s each on 16 vCPUs (AMD EPYC, Intel Xeon).", "HSE06 levels in VASP, 4 runs (102 atoms): 145 to 294 s each on 16 vCPUs (AMD EPYC, Intel Xeon).", "r²SCAN optical spectrum in VASP, 4 runs (102 atoms): 525 to 1,085 s each on 16 vCPUs (AMD EPYC).", "r²SCAN response to a field in VASP (again, by damped steps, as the Born charges had missed their sum rule), 3 runs (102 atoms): 1,879 to 2,335 s each on 16 vCPUs (AMD EPYC).", "melt and quench on the learned potential PET-MAD-S 1.6 (102 atoms): 7,324 s on 4 vCPUs (AMD EPYC)."]}